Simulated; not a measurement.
{"formula": "Ba4GeP4", "space_group": "P4_2/nmc", "property": "electric field gradients and quadrupole couplings", "method": {"name": "r²SCAN+rVV10", "program": "dft", "known_error": "In our tests on 74 crystals, 83 quadrupole couplings of various elements lay typically 10% from the measured ones, and within 25% four times in five, though small ones can be far off."}, "notes": ["The gradients are for atoms at rest. Vzz is the tensor's principal value of largest size. A coupling is the size of eQVzz/h, for the isotope's tabulated quadrupole moment Q (Stone, IAEA, INDC(NDS)-0833, 2021)."], "caution": "Some of these results are doubtful; see the notes after them.", "structure": {"origin_choice": 2, "cell": {"a": 9.17, "c": 6.686}, "sites": [["Ba", "8g", 0.25, 0.019, 0.5682], ["Ge", "2a", 0.75, 0.25, 0.75], ["P", "8g", 0.25, 0.5322, 0.0547]], "relaxed_in": "r²SCAN+rVV10", "starting_structure": "a calculated one from the Alexandria database"}, "values": {"sites": {"Ba": {"Vzz_1e21_V_per_m2": -5.97, "asymmetry": 0.83, "Vzz_axis": "at right angles to c", "isotope": "137Ba", "quadrupole_coupling_size_MHz": 34.1, "highest_NQR_line_MHz": 18.9}, "Ge": {"Vzz_1e21_V_per_m2": 0.31, "asymmetry": 0.0, "isotope": "73Ge", "quadrupole_coupling_size_MHz": 1.47, "highest_NQR_line_MHz": 0.245}, "P": {"Vzz_1e21_V_per_m2": 9.52, "asymmetry": 0.27}}}, "ground_state": {"method": "r²SCAN+rVV10", "program": "dft", "energy_above_hull_meV_per_atom": 31, "magnetic_order": "none"}, "notes_on_the_results": {"notes": ["Where the asymmetry is near 1, Vzz's sign and axis say little.", "The remaining notes are on the crystal's structure and ground state.", "The crystal lies 31 meV per atom above another structure of this formula, one from the Materials Project in space group P-43n.", "At its size, the gap in r²SCAN+rVV10 is typically 20 to 40% too narrow, by our tests, and can be under half the real one."]}, "run_times": {"this_property": ["r²SCAN+rVV10 single point with electric field gradients (18 atoms, 72 k-points): 32 s on 4 vCPUs (AMD EPYC)."]}}